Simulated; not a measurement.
{"formula": "KTeOF3", "space_group": "P2_1", "property": "orbital make-up of the electronic states", "method": {"name": "r²SCAN, with Löwdin's projections of the states", "program": "our DFT code", "known_error": "In our tests on 61 crystals, our DFT code and VASP agreed within 0.05 eV on a centre and 1 point on a share nine times in ten, but another choice of orbitals often changes a share by 10 to 60% of itself, and typically moves a centre by 0.1 eV, or by 0.3 for an early metal's d and 0.7 for a metal's p."}, "notes": ["Our DFT code projects the states on free atoms' orbitals, made orthogonal by Löwdin's method, and our own script averages over energy, so counts and shares are approximate.", "A shell's centre is the mean energy of the middle 80% of its filled states, over all its element's atoms, and its marks are the means around their 10% and 90% points. Its count includes its share of the bonds, so a formally empty shell has one too.", "What a shell has below the lowest energy that is counted, as in the 2s bands of N, O and F, is left out, so its count can be short.", "Energies are from the valence-band top, and states are counted down to −12 eV, or −17 for K 3p and Te 5s. A shell may have gaps between its marks, so its centre is a mean and needn't be a level. Weight in a distant band can pull a mark far out, and the centre too.", "The shares of the highest filled and the lowest empty state are means over any states that are degenerate with them. Those within 0.3 eV can differ, since a flatter band nearby can outweigh that state.", "The rest of the states lies in shells that aren't named, such as most elements' outer s, or in no orbital, as between the atoms. Most metals' empty p shells aren't projected on, so their neighbours' counts and shares take in part of that weight.", "These states are calculated without spin–orbit coupling, which would split Te 5p.", "The remaining notes are on the crystal's structure and ground state.", "The gap of a halide in r²SCAN is typically 25 to 35% too narrow, by our tests."], "caution": "The crystal's structure or ground state is in some doubt; see the notes after the results.", "values": {"filled_shells": {"K 3p": {"electrons_per_atom": 6.0, "centre_eV": -10.27, "lower_mark_eV": -10.3, "upper_mark_eV": -10.2}, "Te 5s": {"electrons_per_atom": 1.4, "centre_eV": -7.17, "lower_mark_eV": -9.2, "upper_mark_eV": -0.2}, "Te 5p": {"electrons_per_atom": 1.7, "centre_eV": -3.47, "lower_mark_eV": -5.5, "upper_mark_eV": -0.4}, "O 2p": {"electrons_per_atom": 5.0, "centre_eV": -0.81, "lower_mark_eV": -3.5, "upper_mark_eV": -0.1}, "F 2p": {"electrons_per_atom": 5.6, "centre_eV": -2.88, "lower_mark_eV": -5.2, "upper_mark_eV": -1.3}}, "shares_within_0.3_eV_of_the_valence_band_top_percent": {"O 2p": 67, "F 2p": 19, "Te 5p": 6, "Te 5s": 5, "the rest": 3}, "shares_within_0.3_eV_of_the_conduction_band_bottom_percent": {"Te 5p": 63, "F 2p": 15, "O 2p": 10, "Te 5s": 1, "the rest": 11}, "shares_of_the_highest_filled_state_percent": {"O 2p": 61, "F 2p": 19, "Te 5s": 9, "Te 5p": 7, "the rest": 4}, "shares_of_the_lowest_empty_state_percent": {"Te 5p": 61, "F 2p": 14, "O 2p": 11, "Te 5s": 1, "the rest": 12}}, "structure": {"cell": {"a": 6.239, "b": 4.731, "c": 7.937, "beta": 100.34}, "sites": [["K", "2a", 0.1469, 0, 0.3308], ["Te", "2a", 0.3478, -0.0466, 0.7997], ["O", "2a", 0.0852, 0.0188, 0.671], ["F", "2a", 0.249, 0.0327, 1.0221], ["F", "2a", 0.286, 0.5725, 0.8617], ["F", "2a", 0.5544, 0.243, 0.3959]], "relaxed_in": "r²SCAN", "starting_structure": "a calculated one from the Materials Project"}, "ground_state": {"method": "r²SCAN", "program": "our DFT code", "energy_above_hull_meV_per_atom": 84, "magnetic_order": "none"}, "notes_on_the_results": {"notes": ["The highest energy at which K 3p holds most of the states is −10.16 eV, and the next band begins 1.00 eV above that.", "The remaining notes are on the crystal's structure and ground state.", "The crystal's relaxation moved far from the starting structure.", "The crystal lies 84 meV per atom above another structure of this formula, a measured one (COD 1536507) in space group P4_2/n."]}, "run_times": {"this_property": ["Our DFT code, r²SCAN single point with density of states (12 atoms, 96 k-points, 756-point k-mesh for the density of states): 38 s on 16 vCPUs (AMD EPYC)."]}}